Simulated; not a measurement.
{"formula": "Bi8Te3", "space_group": "R-3m", "property": "phonon spectrum", "method": {"name": "harmonic phonons by finite displacements in r²SCAN+rVV10", "program": "The DFT code for the forces and phonopy 4.13 for the interpolation, with our own scripts for the force constants and sums", "known_error": "In our tests on crystals that r²SCAN makes metals without moments, the entropy at 298 K was typically 2% from the measured one and at worst 13% too low (13 crystals), the highest optical frequency at Γ, without any longitudinal shift, typically 4% and at worst 14% (14), and the zone's boundary wasn't tested."}, "notes": ["The force constants are from frozen waves at 4 distinct wavevectors, on a superlattice that is at least 8 Å across. One 10.5 Å across wasn't run, since it might have passed our limits on one calculation's memory, time or number of runs. The softest waves were calculated again with more k-points.", "The electrons are smeared by 0.15 eV, which weakens any anomaly that comes from the Fermi surface.", "The sums over the modes are given whether or not the crystal survives to each temperature, and leave out anharmonicity, thermal expansion and the electrons' part.", "The k-points can move a metal's low modes far: in our tests a denser mesh raised one by half in one metal, and made a large imaginary one real in another.", "An instability that the Fermi surface causes between the calculated wavevectors could be missed, as could a weak one to a uniform strain.", "The Debye temperature is that of a Debye spectrum with the same mean frequency, and can lie far from the usual one, which rests on the sound waves.", "The dispersion's lines are in the reciprocal axes of the conventional cell, and run from Γ up to the wave that doubles the primitive cell. A point with * is interpolated, which is least sure for the lowest branches, and can make a real mode imaginary. On a superlattice under 10 Å across, a low mode with * can be off by half or more, as one was in our test of HfVGe.", "Wavevectors q are in the reciprocal axes of the conventional cell.", "The vibrations are calculated without spin–orbit coupling, which can shift them with such heavy atoms."], "caution": "Some of these results are doubtful; see the notes after them.", "structure": {"cell": {"a": 4.474, "c": 66.72}, "sites": [["Bi", "6c", 0, 0, 0.0928], ["Bi", "6c", 0, 0, 0.1789], ["Bi", "6c", 0, 0, 0.363], ["Bi", "6c", 0, 0, 0.4506], ["Te", "3a", 0, 0, 0], ["Te", "6c", 0, 0, 0.2784]], "relaxed_in": "r²SCAN+rVV10", "starting_structure": "a calculated one, made by putting other elements into a structure from the Materials Project or the Crystallography Open Database and relaxing it with the learned potential PET-OMat"}, "values": {"has_imaginary_modes": false, "highest_frequency_cm-1": 135, "optical_frequencies_at_gamma_cm-1": [19, 19, 23, 23, 26, 31, 32, 32, 40, 40, 47, 60, 77, 77, 93, 93, 100, 100, 102, 102, 108, 108, 110, 111, 111, 120, 122, 126, 127, 135], "frequencies_at_zone_boundary_cm-1": {"q = (0, 0, 3/2)": [10, 10, 13, 13, 15, 15, 26, 26, 31, 31, 37, 40, 40, 45, 60, 77, 77, 95, 95, 98, 98, 101, 101, 108, 108, 111, 111, 112, 120, 124, 126, 129, 135], "q = (1/2, 0, 1/2)": [29, 31, 36, 37, 37, 40, 43, 44, 48, 51, 52, 52, 56, 60, 73, 78, 81, 91, 95, 98, 98, 100, 101, 104, 106, 106, 106, 107, 112, 112, 117, 117, 122], "q = (0, 1/2, 1)": [29, 33, 33, 34, 40, 42, 42, 43, 47, 51, 52, 55, 55, 60, 73, 78, 81, 92, 95, 97, 99, 100, 103, 103, 104, 106, 107, 107, 111, 115, 116, 117, 122]}, "dispersion_cm-1": {"(ζ, 0, 0)": {"ζ = 0": [0, 0, 0, 19, 19, 23, 23, 26, 31, 32, 32, 40, 40, 47, 60, 77, 77, 93, 93, 100, 100, 102, 102, 108, 108, 110, 111, 111, 120, 122, 126, 127, 135], "ζ = 3/4*": [24, 30, 30, 31, 33, 36, 36, 39, 40, 41, 44, 48, 50, 54, 66, 83, 84, 93, 94, 99, 99, 102, 105, 105, 105, 106, 109, 111, 116, 118, 118, 120, 120], "ζ = 3/2": [29, 33, 33, 34, 40, 42, 42, 43, 47, 51, 52, 55, 55, 60, 73, 78, 81, 92, 95, 97, 99, 100, 103, 103, 104, 106, 107, 107, 111, 115, 116, 117, 122]}, "(ζ, ζ, 0)": {"ζ = 0": [0, 0, 0, 19, 19, 23, 23, 26, 31, 32, 32, 40, 40, 47, 60, 77, 77, 93, 93, 100, 100, 102, 102, 108, 108, 110, 111, 111, 120, 122, 126, 127, 135], "ζ = 1/3*": [39, 39, 41, 41, 41, 42, 43, 43, 53, 53, 55, 59, 59, 64, 77, 87, 87, 87, 97, 97, 98, 100, 104, 105, 105, 107, 107, 108, 108, 108, 109, 109, 109], "ζ = 1/2": [29, 33, 33, 34, 40, 42, 42, 43, 47, 51, 52, 55, 55, 60, 73, 78, 81, 92, 95, 97, 99, 100, 103, 103, 104, 106, 107, 107, 111, 115, 116, 117, 122]}, "(0, 0, ζ)": {"ζ = 0": [0, 0, 0, 19, 19, 23, 23, 26, 31, 32, 32, 40, 40, 47, 60, 77, 77, 93, 93, 100, 100, 102, 102, 108, 108, 110, 111, 111, 120, 122, 126, 127, 135], "ζ = 3/4*": [6, 6, 8, 16, 16, 22, 24, 24, 32, 32, 35, 40, 40, 46, 60, 77, 77, 94, 94, 99, 99, 102, 102, 108, 108, 111, 111, 111, 120, 123, 126, 128, 135], "ζ = 3/2": [10, 10, 13, 13, 15, 15, 26, 26, 31, 31, 37, 40, 40, 45, 60, 77, 77, 95, 95, 98, 98, 101, 101, 108, 108, 111, 111, 112, 120, 124, 126, 129, 135]}}, "density_of_states": {"bin_width_cm-1": 10, "percent_of_modes": [0, 1, 3, 14, 16, 8, 2, 2, 6, 10, 22, 13, 2, 0]}, "mean_frequency_cm-1": 76, "mean_frequency_by_element_cm-1": {"Bi": 72, "Te": 88}, "debye_temperature_of_the_mean_frequency_K": 146, "widest_gap_cm-1": 0, "zero_point_energy_meV_per_atom": 14.2, "vibrational_free_energy_meV_per_atom": {"50 K": 12, "100 K": 1, "200 K": -36, "298 K": -85, "600 K": -280, "1000 K": -599}, "vibrational_entropy_J_per_K_mol_atoms": {"50 K": 13.0, "100 K": 26.7, "200 K": 43.0, "298 K": 52.8, "600 K": 70.1, "1000 K": 82.8}, "isochoric_heat_capacity_J_per_K_mol_atoms": {"50 K": 16.7, "100 K": 22.3, "200 K": 24.2, "298 K": 24.6, "600 K": 24.9, "1000 K": 24.9}, "isochoric_specific_heat_at_298_K_J_per_g_K": 0.132, "mean_on_site_force_constant_N_per_m": {"Bi": 78, "Te": 62}, "rms_displacement_along_one_axis_at_298_K_Å": {"Bi": 0.123, "Te": 0.108}, "rms_displacement_along_one_axis_at_0_K_Å": {"Bi": 0.038, "Te": 0.041}, "rms_displacement_by_axis_at_298_K_Å": {"Bi": {"c": 0.133, "perpendicular to c": 0.117}, "Te": {"c": 0.113, "perpendicular to c": 0.105}}}, "ground_state": {"method": "r²SCAN+rVV10", "program": "dft", "energy_above_hull_meV_per_atom": 6, "magnetic_order": "none"}, "notes_on_the_results": {"notes": ["The zone's boundary is listed only where a wave doubles the cell. The softest mode there has 68% of its kinetic energy on Bi and 32% on Te, and moves the atoms mostly perpendicular to c. Bi moves furthest.", "The spectrum has no gap wider than 6 cm⁻¹.", "The displacements are rough, since they rest on long waves that slide layers, chains or molecules past one another.", "It's calculated as a metal, without LO–TO splitting, so if the real crystal has a gap, the top of each band of modes may be too low.", "The remaining notes are on the crystal's structure and ground state.", "The ground state's bands, in r²SCAN+rVV10, touch or overlap only slightly, and that functional can close a real gap."]}, "run_times": {"this_property": ["r²SCAN+rVV10 single point, 50 runs: from 9 s (11 atoms, 392 k-points) to 7.4 min (22 atoms, 676 k-points) on 16 vCPUs, summing to 1.9 h.", "phonopy, phonon spectrum and thermal properties from given force constants (11 atoms): 2 s on 4 vCPUs (Intel Xeon).", "phonopy, phonon density of states from given force constants (11 atoms): 1 s on 4 vCPUs (Intel Xeon).", "phonopy, phonon dispersion from given force constants (11 atoms): 1 s on 4 vCPUs (Intel Xeon).", "Together these used 31 vCPU-hours."]}}